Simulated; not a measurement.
{"formula": "NiRh2O4", "space_group": "I4_1md", "property": "vacancy", "of": {"defect": "O vacancy", "site": ["O", "8b", 0, 0.2723, 0.8628], "charge": 0}, "method": {"name": "r²SCAN+U (U = 2.4 eV on Ni) supercell, relaxed in a fixed cell", "program": "dft", "known_error": ""}, "notes": ["It is in an antiferromagnetic supercell of 112 atoms that repeats every 12.0 Å.", "With a U, the energy of elemental O has a shift that is fitted to measured formation enthalpies.", "In the compound the chemical potential of O is at most its element's, and wherever it is lower, the vacancy costs less by as much.", "Only the neutral defect was calculated, though in a crystal with a gap a charged one may cost less.", "An element's sites are numbered in the order in which the structure lists them.", "The remaining notes are on the crystal's structure and ground state.", "In our tests on oxides of divalent Mn or Ni, the gap in r²SCAN with a U was mostly too narrow, by up to 1.8 eV.", "r²SCAN+U can choose the wrong magnetic order, or give one to a crystal that really has none.", "With a U, an order of the d orbitals can distort a crystal far more than it really does."], "caution": "Some of these results are doubtful; see the notes after them.", "values": {"formation_energy_with_its_atom_put_in_its_element_eV": 3.18, "element_as": "O₂'s fitted energy", "change_of_net_moment_muB": 0.0}, "structure": {"cell": {"a": 6.106, "c": 8.269}, "sites": [["Ni", "4a", 0, 0, 0], ["Rh", "8b", 0, 0.2486, 0.6172], ["O", "8b", 0, 0.2196, 0.3685], ["O", "8b", 0, 0.2723, 0.8628]], "relaxed_in": "r²SCAN+U (U = 2.4 eV on Ni)", "starting_structure": "a calculated one from the Materials Project"}, "ground_state": {"method": "r²SCAN+U", "program": "dft", "energy_above_hull_meV_per_atom": 50, "magnetic_order": "antiferromagnetic"}, "notes_on_the_results": {"notes": ["Those differ slightly, which adds to the error of any difference between the runs, and can by itself fail a check.", "Another defect let the crystal relax to a form that is 4 meV per atom lower, so the crystal is unstable at 0 K, and these numbers are for the undistorted form.", "Of the sites that DFT relaxed, the cheapest is O2.", "Relaxing moves the nearest atoms: 1 Ni by 0.23 Å inwards; 3 Rh by 0.08 Å inwards on average.", "The crystal's gap in r²SCAN+U is 1.13 eV, and the vacancy leaves no level deep in it, and no free electrons or holes. Its filled levels lie in the valence band or near it, so any electrons that it frees lie that low, which doesn't rule out a deep donor.", "Taken as a simple anion's, the vacancy frees two electrons. A U can hold them on single atoms, so relaxations were started with them on chosen atoms, and with none chosen. In the lowest, no single atom with a U takes up much of them. Of the three starts, one ended in that state. The start on 1 Ni at 3.5 Å and 1 Ni at 3.6 Å ended with them on no single atom with a U, 0.33 eV higher. The start with none chosen ended with them on no single atom with a U, 0.33 eV higher. Other placements may be lower.", "A learned potential (PET-OMat) gave DFT its first guesses, and found no other low minimum by pushing the atoms around this vacancy. Also relaxed: another O2, at the same energy (its largest move is Ni's 0.25 Å); O1, 0.04 eV higher (its largest move is Ni's 0.19 Å); another O1, 0.05 eV higher (its largest move is Ni's 0.19 Å).", "The remaining notes are on the crystal's structure and ground state.", "The crystal's relaxation began in space group I4_1/amd with 14 atoms in the primitive cell, and didn't keep that symmetry."]}, "run_times": {"this_property": ["The learned potential PET-OMat, relaxations of a supercell with a vacancy (111 atoms, 4 defect positions): 87 s on 16 vCPUs (Intel Xeon).", "r²SCAN+U relaxation in a fixed cell, 11 runs (2×2×2 k-mesh, spin-polarised): from 2.9 min (111 atoms, 5 steps) to 10 min (111 atoms, 6 steps) on 16 vCPUs (Intel Xeon), summing to 65 min.", "r²SCAN+U single point (28 atoms, 32 k-points, spin-polarised): 32 s on 4 vCPUs (Intel Xeon).", "r²SCAN+U single point, 5 runs (spin-polarised): from 22 s (28 atoms, 64 k-points) to 5.1 min (111 atoms, 16 k-points) on 16 vCPUs (Intel Xeon), summing to 17 min.", "r²SCAN+U relaxation in a fixed cell, 2 runs (111 atoms, 2×2×2 k-mesh, spin-polarised, 5 steps): 29 to 35 min each on 16 vCPUs (Intel Xeon).", "Together these used 39 vCPU-hours.", "Its runs, timed or not, include those on the perfect crystal, but not any shared ones behind its element's energy."]}}